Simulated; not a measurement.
{"formula": "SrLaZn10", "space_group": "Pmmm", "property": "surface energy and work function", "of": {"face": "(0 1 0)", "terminations": ["SrZn3, with 2 Zn at 1.39 Å beneath it as cut", "2 Zn, with LaZn3 at 1.34 Å beneath it as cut"]}, "method": {"name": "r²SCAN on a slab", "program": "dft", "known_error": "In our r²SCAN tests, work functions were 0.2 eV too low on average and up to 0.7 (37 faces of 16 crystals), and five elements' mean surface energies within 21% of measurement; compounds' are untested."}, "notes": ["The surface stress is rough: in our test on one face of a metal, it went from 0.8 to 1.9 N/m with the mesh and the thickness.", "The slab's two sides differ, so its energy and stress are their means, and any pair of numbers is in the order of the terminations.", "The slab is bare and stoichiometric. A learned potential (PET-OMat) chose its cut and starting positions, from which r²SCAN relaxed it, with its middle held. A reconstruction may have been missed, and no other thickness was tried."], "structure": {"cell": {"a": 4.202, "b": 5.459, "c": 9.427}, "sites": [["Sr", "1a", 0, 0, 0], ["La", "1g", 0, 0.5, 0.5], ["Zn", "1d", 0.5, 0, 0.5], ["Zn", "1f", 0.5, 0.5, 0], ["Zn", "2q", 0, 0, 0.3311], ["Zn", "2r", 0, 0.5, 0.1643], ["Zn", "4v", 0.5, 0.2544, 0.2554]], "relaxed_in": "r²SCAN", "starting_structure": "a calculated one from the Alexandria database", "slab": {"atoms": 24, "thickness_A": 10.9, "surface_cell": {"a": 4.2, "b": 9.43, "gamma": 90.0}}}, "values": {"mean_surface_energy_J_per_m2": 1.12, "work_function_eV": [3.13, 4.22], "mean_tensile_surface_stress_averaged_over_directions_N_per_m": 0.4, "outer_atoms_move_out_from_slab_middle_A": [{"Sr": 0.06, "Zn": {"least": -0.28, "greatest": -0.06}}, {"Zn": -0.18}]}, "ground_state": {"method": "r²SCAN", "program": "dft", "energy_above_hull_meV_per_atom": 10, "magnetic_order": "none"}, "notes_on_the_results": {"notes": ["The cut breaks 25.2 Zn–Zn (2.62 to 3.15 Å), 20.2 Sr–Zn (3.14 to 3.48 Å) and 10.1 La–Zn (3.16 to 3.44 Å) bonds per nm², for the two new faces together.", "Another cut of this face gives 1.11 J/m², as the mean of its two sides."]}, "run_times": {"this_property": ["The learned potential PET-OMat, first guess at the structure, which DFT may not use (12 atoms): 15 s on 4 vCPUs (AMD EPYC).", "The learned potential PET-OMat, screening and relaxations of candidate slabs, 3 runs (at most 112 atoms): from 59 s (1 face) to 4.7 min (13 faces) on 16 vCPUs (AMD EPYC), summing to 6.7 min.", "r²SCAN relaxation in a fixed cell, 6 runs (cell with vacuum): from 35 s (24 atoms, 36 k-points, 5 steps) to 97 s (36 atoms, 36 k-points, 7 steps) on 16 vCPUs (AMD EPYC), summing to 6.5 min.", "r²SCAN single point, 11 runs: from 17 s (12 atoms, 910 k-points) to 78 s (36 atoms, 65 k-points, cell with vacuum) on 16 vCPUs (AMD EPYC), summing to 7.7 min.", "Together these used 5.6 vCPU-hours.", "These runs were for 6 cuts of its faces together."]}}